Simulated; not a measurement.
{"formula": "Ba2Au3InGe4", "space_group": "P-4m2", "property": "relaxed structure and formation energy", "method": {"name": "r²SCAN", "program": "our DFT code", "known_error": "On alloys and other crystals with few anions or none in our tests, it missed measured formation enthalpies by 0.05 eV per atom and volumes by 1.5% on average. Its competing phases and elements may have used any of our builds. Put on one zero, their energies agreed within 0.13 meV per atom in nine of ten, but about one magnetic run in fifty ended in another state."}, "notes": ["A learned potential took the relaxation's first steps, and DFT finished it. No distortion of lower symmetry was looked for, except any that an order of spins or orbitals brings, so the crystal may be unstable against one.", "The values with spin–orbit coupling rest on a further run, with no atom moved. All the others leave it out. In our tests on six compounds, our DFT code and VASP differed by 0.01 eV per atom on average in the coupling's effect on the formation energy.", "The hull is built from a list of measured and predicted phases of these elements, in the same method. Most of those were relaxed by a learned potential and then loosely by DFT, which in a few left the potential's cell as it was.", "In our tests the cohesive energies of 22 transition metals missed by 0.4 eV per atom on average, and a compound carries its elements' errors in proportion.", "The states at the Fermi level are averaged over about 0.1 eV.", "A label such as Au1 counts that element's sites, in the structure's order.", "The formation energy is relative to bcc Ba, fcc Au, tetragonal In and diamond Ge.", "Our list of phases has no other structure of this formula, so none was compared."], "structure": {"cell": {"a": 4.618, "c": 10.96}, "sites": [["Ba", "2g", 0, 0.5, 0.2582], ["Au", "1a", 0, 0, 0], ["Au", "2g", 0, 0.5, 0.6187], ["In", "1b", 0.5, 0.5, 0], ["Ge", "1c", 0.5, 0.5, 0.5], ["Ge", "1d", 0, 0, 0.5], ["Ge", "2g", 0, 0.5, 0.8572]], "relaxed_in": "r²SCAN", "before_relaxation": {"source": "a calculated one from the Alexandria database", "space_group": "P-4m2", "cell": {"a": 4.663, "c": 11.107}, "sites": [["Ba", "2g", 0, 0.5, 0.2577], ["Au", "1a", 0, 0, 0], ["Au", "2g", 0, 0.5, 0.6207], ["In", "1b", 0.5, 0.5, 0], ["Ge", "1c", 0.5, 0.5, 0.5], ["Ge", "1d", 0, 0, 0.5], ["Ge", "2g", 0, 0.5, 0.857]]}}, "values": {"formation_energy_eV_per_atom": -0.528, "energy_above_hull_meV_per_atom": 17, "cohesive_energy_eV_per_atom": 3.75, "band_gap_eV": 0.0, "states_at_fermi_level_per_eV_per_atom": 0.33, "unenhanced_sommerfeld_coefficient_mJ_per_K2_per_mol_of_atoms": 0.78, "density_g_per_cm3": 9.03, "volume_Å3_per_atom": 23.38, "magnetic_order": "none", "formation_energy_with_spin_orbit_eV_per_atom": -0.54, "band_gap_with_spin_orbit_eV": 0.0, "states_at_fermi_level_with_spin_orbit_per_eV_per_atom": 0.32, "dimensions_of_bonding": 3, "is_polar": false, "nearest_neighbours_Å": {"Au–Ge": 2.61, "In–Ge": 2.79, "Ba–Ge": 3.5}, "neighbours": {"Ba": "8 Ge (4 at 3.50 and 4 at 3.51 Å), 6 Au (4 at 3.53 and 2 at 3.65 Å) and 2 In at 3.65 Å", "Au1": "4 Ge at 2.79 Å, 4 In at 3.27 Å and 4 Ba at 3.65 Å", "Au2": "5 Ge (1 at 2.61 and 4 at 2.65 Å) and 4 Ba at 3.53 Å", "In": "4 Ge at 2.79 Å, 4 Au at 3.27 Å and 4 Ba at 3.65 Å", "Ge1 and Ge2": "4 Au at 2.65 Å, 4 Ge at 3.27 Å and 4 Ba at 3.51 Å", "Ge3": "3 Au (1 at 2.61 and 2 at 2.79 Å), 2 In at 2.79 Å and 4 Ba at 3.50 Å"}, "lowest_mixture_of_other_formulas": [{"formula": "BaAu2InGe", "space_group": "P4/nmm", "share_of_atoms": 0.5, "formation_energy_eV_per_atom": -0.603, "structure_is_from": "OQMD"}, {"formula": "Ba4Au3Ge20", "space_group": "Pm-3n", "share_of_atoms": 0.304, "formation_energy_eV_per_atom": -0.365, "structure_is_from": "the Materials Project"}, {"formula": "Ba2AuGe3", "space_group": "Fmmm", "share_of_atoms": 0.118, "formation_energy_eV_per_atom": -0.731, "structure_is_from": "OQMD"}, {"formula": "BaAu3Ge", "space_group": "P4/nmm", "share_of_atoms": 0.077, "formation_energy_eV_per_atom": -0.582, "structure_is_by_analogy": true}], "energy_above_that_mixture_meV_per_atom": 17}, "repeats": [{"of": "relaxation and ground state", "report": ["VASP relaxed Ba₂Au₃InGe₄ again in r²SCAN, from our DFT code's structure but with its own starting spins, with VASP's own PAW files and energies of the elements. Our DFT code's values are in brackets.", "It has space group P-4m2, with a = 4.621 Å (4.618 Å), c = 10.958 Å (10.960 Å), and no atom shifted by more than 0.006 Å within the cell.", "Formation energy: −0.531 eV per atom (−0.528).", "Volume: 23.39 Å³ per atom (23.38).", "Gap: 0.00 eV (0.00)."], "run_times": {"this_calculation": ["The learned potential PET-OMat, finite-difference Hessian to precondition DFT's relaxation, 2 runs (10 atoms): 12 to 13 s each on 4 vCPUs (AMD EPYC)."]}}], "notes_on_the_results": {"notes": ["No lower state came from starting with parallel spins."]}, "run_times": {"relaxation_and_ground_state": ["The learned potential PET-MAD, first guess at the structure, which DFT may not use (10 atoms): 13 s on 4 vCPUs (AMD EPYC).", "Our DFT code, r²SCAN single point, 5 runs (10 atoms): from 11 s (128 k-points, light settings) to 38 s (384 k-points) on 4 vCPUs (AMD EPYC), summing to 1.9 min.", "Our DFT code, r²SCAN relaxation (10 atoms, 192 k-points, 4 steps): 12 s on 16 vCPUs (AMD EPYC).", "Our DFT code, r²SCAN single point with band energies (10 atoms, 196 k-points, bands at 111 k-points): 20 s on 16 vCPUs (AMD EPYC).", "Our DFT code, r²SCAN single point with density of states (10 atoms, 147 k-points, 1,176-point k-mesh for the density of states): 17 s on 16 vCPUs (AMD EPYC).", "Our DFT code, r²SCAN+SOC single point with density of states (10 atoms, 147 k-points, 1,176-point k-mesh for the density of states): 54 s on 16 vCPUs (AMD EPYC).", "Together these used 36 vCPU-minutes."]}}